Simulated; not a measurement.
{"formula": "Sr2Ca5", "space_group": "C2/c", "property": "electric field gradients and quadrupole couplings", "method": {"name": "r²SCAN", "program": "dft", "known_error": "In our tests on 74 crystals, none a known magnet or with a U, 83 quadrupole couplings lay typically 10% from the measured ones, but small ones can be far off, and in four salts with nearly degenerate d orbitals Fe's Mössbauer splittings were mostly 1.6 to 3 times too large."}, "notes": ["The gradients are for atoms at rest. Vzz is the tensor's principal value of largest size. A coupling is the size of eQVzz/h, for the isotope's tabulated quadrupole moment Q (Stone, IAEA, INDC(NDS)-0833, 2021). A site's number counts its element's sites in the structure's order."], "caution": "Some of these results are doubtful; see the notes after them.", "values": {"sites": {"Sr": {"Vzz_1e21_V_per_m2": -1.11, "asymmetry": 0.2, "isotope": "87Sr", "quadrupole_coupling_size_MHz": 8.17, "highest_NQR_line_MHz": 1.36}, "Ca1": {"Vzz_1e21_V_per_m2": -0.78, "asymmetry": 0.43, "isotope": "43Ca", "quadrupole_coupling_size_MHz": 0.766, "highest_NQR_line_MHz": 0.161}, "Ca2": {"Vzz_1e21_V_per_m2": -0.43, "asymmetry": 0.55, "Vzz_axis": "at 35° to its shortest bond (to Ca)", "isotope": "43Ca", "quadrupole_coupling_size_MHz": 0.423, "highest_NQR_line_MHz": 0.088}, "Ca3": {"Vzz_1e21_V_per_m2": -0.48, "asymmetry": 0.74, "Vzz_axis": "at 76° to its shortest bond (to Ca)", "isotope": "43Ca", "quadrupole_coupling_size_MHz": 0.471, "highest_NQR_line_MHz": 0.095}}}, "structure": {"cell": {"a": 17.988, "b": 7.008, "c": 10.495, "beta": 93.17}, "sites": [["Sr", "8f", 0.0736, 0.1685, 0.1062], ["Ca", "4e", 0, 0.6628, 0.25], ["Ca", "8f", 0.1477, 0.3359, 0.4646], ["Ca", "8f", 0.2135, 0.171, 0.8194]], "relaxed_in": "r²SCAN", "starting_structure": "a calculated one from the Alexandria database"}, "ground_state": {"method": "r²SCAN", "program": "dft", "energy_above_hull_meV_per_atom": 17, "magnetic_order": "antiferromagnetic"}, "notes_on_the_results": {"notes": ["The run for the nuclei lost most of the crystal's weak moments, so its values aren't those of the magnetic state.", "At Ca2, a coarser mesh of k-points changes the gradient by 5%.", "At Sr, a coarser mesh of k-points may change the gradient by up to a quarter, or by 0.04 × 10²¹ V/m² where it is small.", "The remaining notes are on the crystal's structure and ground state.", "Only some starts reach its moments, and DFT often gives such a metal moments that the real one lacks, so this one's may not be real."]}, "run_times": {"this_property": ["r²SCAN single point with electric field gradients, 2 runs (14 atoms, spin-polarised): 8.2 min (162 k-points) and 9.6 min (288 k-points) on 16 vCPUs (AMD EPYC)."]}}